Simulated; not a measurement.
{"film": "borophosphosilicate glass with three B and two P to 14 Si", "guest": "Cd", "charge": "0", "method": "Plane-wave PAW DFT in our DFT code, at Γ, in fixed periodic cells with one added atom of the guest. Many starts were proposed by a learned potential, and r²SCAN found every structure here, with a cutoff of 330 eV, coarse grids and a held total spin. Energies are single points at those structures, with a free spin and the program's search for lower electronic states, in r²SCAN, r²SCAN+rVV10 and PBEsol at 570 eV, and in HSE06 and DD-PBE0 at 510 eV. (The cutoffs are smooth, and the program's warnings quote their upper ends, 10% higher.) Another method may prefer another site, spin or path than r²SCAN's. DD-PBE0 is PBE0 with 1/ε∞ of exact exchange, here 0.46. A full shell with a wide gap was tested for a magnetic state only in r²SCAN. There is no spin–orbit coupling, and no thermal or zero-point term. A cell's highest filled and lowest empty Kohn–Sham levels are given where they lie at the guest, shifted for its images, which can put them outside the gap.", "cells": "The film is modelled by 5 periodic cells, with no surface, which were chosen from 12 for a low energy and a wide gap. Each was built from chosen groups, with no dangling bond, by Wooten, Winer and Weaire's bond switching on our own rough springs, at a chosen 2.18 g/cm³, so its chemistry is assumed, and a deposited film has more defects. The learned potential PET-MAD-S 1.6 then relaxed each, with or without a brief anneal, and kept whichever of 40 or more local disturbances lowered it, and r²SCAN+rVV10 relaxed it to zero stress. This record uses 2 of them.", "check_against_measurements": "This film and charge haven't been checked. In the method's main check, which it missed, singly charged ions' barriers in SiO₂ and As₂Se₃ were about a quarter too low. Six looser comparisons were from 56% too low to 31% too high, and four disputed or doubtful measurements were missed by factors of 2 to 9.", "known_errors": "Cells' barriers scatter by a median 21% of their mean. A missed chain leaves a barrier too high, and a missed site too low. Searched twice as hard from another seed, 11 barriers under 2.8 eV moved by a mean of 7% (37% at worst). Higher ones are usually too high: 11 moved by a mean of 12% (39% at worst), mostly downwards. The RPA, at r²SCAN's structures, differed from 113 full shells' barriers by a mean of 4%, and VASP's r²SCAN from 14 barriers by 1%. In cells four times as large, 9 barriers at charge +1 moved by a mean of 1.4%, and 3 other saddles weren't found again. Real films have rarer and deeper traps, and other defects, than a few small cells do.", "film_alone": {"atoms_in_a_cell": {"Si": 28, "B": 6, "P": 4, "O": 75}, "density_g_per_cm3": 2.26, "r²SCAN_permittivity_at_Γ_as_a_median_of_three_cells": {"static": 3.95, "optical": 2.19}, "gap_at_Γ_eV": {"r²SCAN": 5.89, "r²SCAN+rVV10": 5.76, "PBEsol": 5.25, "HSE06": 7.01, "DD-PBE0": 9.91}}, "definitions": "A cell's barrier is the highest top on the lowest chain of hops found that takes the guest from its lowest site to a site at least 10 Å away, and counts from the lowest site. The search, in r²SCAN, pulled the guest from the low sites in many directions, ran elastic bands between some of them, converged the saddles that mattered, and relaxed to both sides of each. The other methods were run only at the first site and r²SCAN's one or two highest tops, so they can miss their own highest. It's that atom's own barrier, with no field and no other defect. The charge is the whole cell's, and the barrier has no correction for its images. The film's strain energy is that of its atoms as they stand, with the guest taken away, over the untouched film. Its lasting change compares the last site with the first, each emptied and relaxed. Two of the film's atoms count as bonded up to 0.33 Å over their covalent radii's sum, unless both are Si, Ge, B or P and they share two or more N, O or C neighbours. A bond is listed as broken or made only if their distance also changes by over 0.5 Å, and a metal's contacts with metals, Si or Ge aren't listed.", "this_charge's_mean_energy_over_the_stablest_at_mid-gap_eV": {"r²SCAN": 0.0, "HSE06": 0.22}, "mean_barrier_eV": {"r²SCAN": 1.53, "r²SCAN+rVV10": 1.49, "PBEsol": 1.28, "HSE06": 1.67, "DD-PBE0": 1.66}, "methods_spread_percent_of_r²SCAN's": 25, "methods_agree_on_the_cells'_order": true, "rates": {"about": "log₁₀ of the rate a second of such a move, from each method's mean barrier, with an assumed prefactor of 10¹³ a second, no field, and the film and the charge unchanged. An error of 0.2 eV is 1.5 powers of ten at 400 °C.", "100 °C": {"r²SCAN": -7.7, "r²SCAN+rVV10": -7.1, "PBEsol": -4.3, "HSE06": -9.6, "DD-PBE0": -9.4, "r²SCAN's_slowest_and_fastest_cells": [-14.8, -0.4]}, "400 °C": {"r²SCAN": 1.5, "r²SCAN+rVV10": 1.8, "PBEsol": 3.4, "HSE06": 0.5, "DD-PBE0": 0.6, "r²SCAN's_slowest_and_fastest_cells": [-2.4, 5.6]}}, "by_cell": {"cell 1": {"search": "171 pulls and 4 bands met 34 sites and 9 converged saddles, in 6,493 force calls, of which the last 3,715 gained little or nothing.", "barrier_eV": {"r²SCAN": 0.99, "r²SCAN+rVV10": 0.96, "PBEsol": 0.85, "HSE06": 1.12, "DD-PBE0": 1.14}, "r²SCAN": {"lowest_site": {"film's_bonds_changed": "none", "neighbours_Å": "none (the nearest is O at 2.96)", "guest's_Bader_charge_e": 0.14, "cell's_moment_μB": 0, "highest_filled_level": {"over_the_film's_valence_edge_eV": 2.91, "share_on_the_guest": 0.73}, "film's_strain_energy_eV": 0.08, "atoms_within_3.6_Å_of_the_guest_xyz": "O 1.47 2.24 -1.25; O 2.06 2.05 1.20; O -2.15 -0.82 -2.24; O 1.83 -2.65 -0.22; O -3.30 -0.11 0.14; O -0.84 0.74 3.20; P 1.94 2.96 -0.08"}, "highest_top": {"distance_from_the_lowest_site_Å": 9.8, "film's_bonds_changed_since_then": "none", "neighbours_Å": "O 2.66", "guest's_Bader_charge_e": 0.16, "cell's_moment_μB": 0, "highest_filled_level": {"over_the_film's_valence_edge_eV": 3.09, "share_on_the_guest": 0.65}, "film's_strain_energy_eV": 0.38, "atoms_within_3.6_Å_of_the_guest_xyz": "O 2.29 1.04 -0.86; O -0.49 -2.11 1.83; O -2.72 0.84 -0.43; O -2.71 -1.03 1.07; O 2.74 -0.12 1.49; O 0.90 1.10 -2.87; O -1.03 2.52 -1.71; Si -1.89 -2.39 1.07; O -1.64 -2.82 -0.48; O 1.59 -2.87 0.41; Si -2.23 2.36 -0.64; B -3.35 -0.02 0.43; O -1.71 2.87 0.80; Si 3.32 0.89 0.40; Si 0.95 -2.81 1.90"}, "hops": [{"top_eV": 0.8, "neighbours_at_the_top_Å": "none (the nearest is O at 2.70)", "next_site_eV": 0.19, "neighbours_there_Å": "none (the nearest is O at 2.93)", "guest_moves_Å": 6.6, "film's_largest_move_Å": 1.1, "lesser_sites_passed": 1}, {"top_eV": 0.99, "neighbours_at_the_top_Å": "O 2.66", "next_site_eV": 0.71, "neighbours_there_Å": "none (the nearest is O at 2.85)", "guest_moves_Å": 6.4, "film's_largest_move_Å": 1.2, "lesser_sites_passed": 2}], "film's_bonds_changed_at_the_end": "none", "lasting_change_in_the_film_eV": 0.0}}, "cell 2": {"search": "150 pulls and 18 bands met 37 sites and 17 converged saddles, in 8,712 force calls, of which the last 4,111 gained little or nothing.", "barrier_eV": {"r²SCAN": 2.06, "r²SCAN+rVV10": 2.03, "PBEsol": 1.71, "HSE06": 2.21, "DD-PBE0": 2.19}, "r²SCAN": {"lowest_site": {"film's_bonds_changed": "none", "neighbours_Å": "none (the nearest is O at 3.16)", "guest's_Bader_charge_e": 0.11, "cell's_moment_μB": 0, "highest_filled_level": {"over_the_film's_valence_edge_eV": 2.26, "share_on_the_guest": 0.78}, "film's_strain_energy_eV": 0.02, "atoms_within_3.6_Å_of_the_guest_xyz": "O -0.43 -2.01 2.40; O 0.32 1.92 -2.70; O 2.91 -1.33 1.04; O -0.70 3.31 -0.67; O -0.09 -0.99 -3.30; B 1.65 2.04 -2.37"}, "highest_top": {"distance_from_the_lowest_site_Å": 4.0, "film's_bonds_changed_since_then": "none", "neighbours_Å": "O 2.19, Si 2.62", "guest's_Bader_charge_e": 0.4, "cell's_moment_μB": 0, "highest_filled_level": {"over_the_film's_valence_edge_eV": 2.32, "share_on_the_guest": 0.45}, "lowest_empty_level": {"over_the_film's_valence_edge_eV": 5.4, "share_on_the_guest": 0.4}, "film's_strain_energy_eV": 2.83, "atoms_within_3.6_Å_of_the_guest_xyz": "O -0.64 -0.61 -2.00; Si -0.56 2.03 1.56; O -1.86 1.00 1.93; O -0.98 -1.64 2.13; O 1.03 2.47 1.26; O 2.59 1.43 -0.65; Si -2.21 -0.56 2.04; P 0.31 -0.35 -3.10; O 1.28 0.84 -2.85; O -3.00 -1.02 0.71; Si 2.50 2.33 0.70"}, "hops": [{"top_eV": 1.83, "neighbours_at_the_top_Å": "O 2.32", "next_site_eV": 0.92, "neighbours_there_Å": "O 2.51, B 2.78", "guest_moves_Å": 5.5, "film's_largest_move_Å": 1.7, "lesser_sites_passed": 2}, {"top_eV": 1.21, "neighbours_at_the_top_Å": "O 2.45", "next_site_eV": 0.07, "neighbours_there_Å": "none (the nearest is O at 3.30)", "guest_moves_Å": 5.2, "film's_largest_move_Å": 0.7}, {"top_eV": 2.06, "neighbours_at_the_top_Å": "O 2.19, Si 2.62", "next_site_eV": 1.31, "neighbours_there_Å": "O 2.28, O 2.54, Si 2.64", "guest_moves_Å": 5.7, "film's_largest_move_Å": 0.5}, {"top_eV": 1.61, "neighbours_at_the_top_Å": "O 2.37, O 2.49, Si 2.82", "next_site_eV": 0.79, "neighbours_there_Å": "none (the nearest is O at 2.76)", "guest_moves_Å": 8.2, "film's_largest_move_Å": 1.4, "lesser_sites_passed": 3}], "film's_bonds_changed_at_the_end": "none", "lasting_change_in_the_film_eV": 0.0}}}, "run_times": ["further relaxations at one charge, in r²SCAN at the searches' cutoff, in our DFT code, 2 runs (114 atoms): 106 to 108 s each on one H100.", "a stretch of the search for hops, in r²SCAN at the searches' cutoff, in our DFT code, 2 runs (114 atoms): 688 to 993 s each on one H100.", "single points in r²SCAN, with the search for lower states, in our DFT code, 6 runs (113 to 114 atoms): 56 to 459 s each on 8 vCPUs (AMD EPYC 9755).", "single points in r²SCAN, then r²SCAN+rVV10, then PBEsol, with the search for lower states, in our DFT code, 5 runs (114 atoms): 87 to 99 s each on 8 vCPUs (AMD EPYC 9755).", "single points in HSE06, then DD-PBE0, with the search for lower states, in our DFT code, 5 runs (114 atoms): 15 to 21 s each on one H100.", "relaxations of the film with the guest taken out, in r²SCAN at the searches' cutoff, in our DFT code, 2 runs (113 atoms): 210 to 302 s each on 4 vCPUs (AMD EPYC 9755)."]}